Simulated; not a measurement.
{"material": "amorphous As₂₅Sn₇Se₆₈", "nominal_atomic_percent": {"As": 25.0, "Se": 68.0, "Sn": 7.0}, "how_its_cells_were_made": "A learned potential (a NEP) cooled 6 melts of about 100 atoms (starting temperature 1200 K) at 0.7 K/ps, under 0.3 GPa, and another, PET-MAD, annealed them. VASP, in r²SCAN+rVV10 without spin, then relaxed each glass's atoms and volume at 0 K. The melts were cooled under a load, which was chosen to bring six trial glasses near their measured densities. So fast a quench leaves more disorder than a real glass has, and the composition may really crystallise or unmix.", "cell": "Number 4 of 6. One cell's values scatter about the glass's.", "atoms_in_the_cell": {"As": 26, "Se": 70, "Sn": 7}, "structure": {"method": "A learned potential's quench, last relaxed in r²SCAN+rVV10 by our DFT code.", "cubic_cell_side_angstrom": 14.555, "positions_angstrom": {"As": [[11.15, 0.36, 7.44], [4.93, 7.03, 5.93], [14.21, 9.36, 7.52], [13.23, 3.53, 10.74], [6.1, 0.83, 0.09], [12.73, 7.34, 7.07], [5.5, 14.53, 10.42], [7.72, 8.03, 2.57], [0.62, 2.41, 7.73], [2.7, 14.28, 8.16], [14.18, 13.04, 6.62], [7.32, 2.9, 9.32], [4.13, 2.35, 6.22], [5.06, 5.65, 0.84], [10.85, 9.0, 9.34], [2.8, 4.93, 10.57], [2.32, 9.02, 5.55], [11.17, 12.24, 11.06], [0.28, 8.98, 0.85], [11.96, 12.8, 14.34], [7.96, 0.28, 3.53], [2.2, 7.38, 13.32], [12.6, 4.76, 4.1], [10.16, 6.58, 11.29], [14.19, 13.17, 3.06], [5.46, 2.66, 2.69]], "Se": [[10.08, 1.2, 14.49], [13.91, 6.4, 11.22], [9.1, 14.2, 8.52], [6.53, 8.88, 5.86], [4.34, 1.71, 13.17], [0.68, 2.29, 10.18], [11.38, 1.96, 10.34], [6.59, 4.57, 7.78], [4.73, 13.09, 8.67], [3.54, 7.58, 4.04], [6.57, 5.85, 2.74], [9.52, 12.45, 1.39], [4.47, 6.7, 10.36], [9.43, 13.51, 12.13], [7.14, 8.53, 8.1], [3.58, 11.11, 5.27], [2.46, 3.87, 7.21], [4.96, 0.34, 2.16], [9.7, 7.36, 3.86], [13.37, 6.99, 4.79], [11.94, 3.63, 6.14], [12.95, 13.74, 8.56], [0.98, 6.32, 9.54], [4.49, 10.55, 1.4], [9.03, 10.91, 3.08], [13.15, 0.74, 2.48], [5.22, 7.79, 14.29], [1.62, 11.74, 11.16], [8.87, 8.09, 0.45], [11.06, 13.52, 5.44], [10.26, 5.3, 9.24], [10.31, 0.75, 4.13], [1.61, 11.8, 13.53], [7.17, 2.4, 4.37], [2.16, 5.03, 12.87], [3.65, 3.36, 4.06], [6.39, 13.24, 13.73], [13.2, 10.91, 6.0], [5.03, 10.55, 11.65], [4.99, 2.16, 9.52], [6.45, 4.46, 13.79], [3.55, 14.46, 11.91], [9.06, 4.11, 1.94], [13.11, 9.85, 9.59], [0.29, 3.83, 3.89], [13.51, 3.24, 13.14], [9.74, 4.64, 12.61], [3.43, 8.08, 7.5], [2.9, 0.31, 5.82], [12.6, 6.1, 0.64], [9.53, 10.97, 9.79], [1.48, 12.21, 7.96], [8.05, 1.49, 7.5], [13.58, 13.87, 12.85], [7.29, 13.34, 5.27], [8.05, 7.83, 11.22], [11.57, 10.73, 13.04], [13.27, 11.62, 1.4], [1.83, 13.7, 2.25], [1.52, 6.93, 1.05], [0.11, 2.48, 1.98], [6.88, 11.64, 3.72], [13.59, 4.25, 7.68], [0.03, 8.29, 12.45], [10.97, 2.8, 1.46], [8.84, 5.64, 5.21], [10.66, 8.66, 6.94], [2.93, 9.83, 10.82], [0.66, 9.74, 3.16], [12.52, 8.38, 1.35]], "Sn": [[8.53, 6.4, 7.66], [2.65, 11.36, 2.93], [6.13, 6.49, 12.29], [11.94, 1.28, 12.74], [4.17, 11.85, 13.73], [8.74, 11.29, 13.63], [10.05, 5.82, 0.33]]}}, "density": {"method": "The volume that VASP's r²SCAN+rVV10 gave after the learned potential's quench.", "known_error": "It was about 4% under the measured density in 32 chalcogenide glasses and films.", "g_per_cm3": 4.47}, "thermal_conductivity": {"method": "Calculated by the harmonic theory of Allen and Feldman, in r²SCAN+rVV10 without spin, by our plane-wave PAW DFT code. That relaxed the cell's atoms again at its volume, to 0.003 eV/Å, and found its force constants by perturbation theory, at 300 eV and Γ. They were interpolated to 4×4×4 wavevectors, with the long-ranged forces of the Born charges. A mode's diffusivity sums its couplings to the others by the heat flux, and we gave that sum's delta function a Gaussian's standard deviation of 0.36 meV, which is four spacings of the lower half of the modes. The modes have Bose–Einstein statistics, and the structure is frozen at every temperature. Anharmonicity, the long free paths of sound waves, any electrons' heat and a film's interfaces are left out.", "known_error": "It usually reads low, and it failed its check on changes. For about 35 chalcogenide glasses and films at room temperature, it gave a median of about 0.75 of the measured value, and 0.6 to 1.15 for eight in ten. Most bulk selenides read about 0.7, as did Ge₂Sb₂Te₅, the best-measured film, while one laboratory's films and two Te-rich glasses mostly read high. It followed the changes among bulk Ge–Ga–Se glasses, but among like tellurides it did worse than assuming none. Other temperatures are unchecked, and many such glasses soften or crystallise below 600 K.", "cautions": ["Some of these results are doubtful; see the notes after them."], "at_300_k_w_per_m_k": 0.154, "along_x_y_and_z_at_300_k_w_per_m_k": [0.152, 0.14, 0.17], "by_temperature_w_per_m_k": {"100 K": 0.139, "150 K": 0.147, "200 K": 0.151, "250 K": 0.153, "300 K": 0.154, "400 K": 0.155, "500 K": 0.156, "600 K": 0.156}, "notes_on_the_results": {"cautions": ["In this cell, some interpolated modes away from Γ are imaginary, and are left out."]}}, "dielectric_response": {"method": "Perturbation theory in r²SCAN+rVV10 by our DFT code, on one shifted k-point, with the ions' part from the harmonic modes at Γ. One soft mode can dominate that part in a cell.", "known_error": "These weren't checked against measurements, and defect levels in a quenched cell's gap can inflate them. In 99 chalcogenide cells the electronic constant was a median 6% above that of a method in VASP, and the static one 9%.", "electronic_dielectric_constant": 7.97, "static_dielectric_constant": 11.6, "mean_born_charges_e": {"As": 1.75, "Se": -0.95, "Sn": 2.96}}, "run_times": ["r²SCAN+rVV10 relaxation, perturbation theory with a field and Allen–Feldman sums in our DFT code (103 atoms): 1,217 s on 16 vCPUs (AMD EPYC)."]}